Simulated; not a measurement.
{"formula": "Mg4Pd7Au", "space_group": "P-1", "property": "relaxed structure and formation energy", "method": {"name": "r²SCAN", "program": "dft", "known_error": "On alloys and other crystals with few anions or none in our tests, it missed measured formation enthalpies by 0.05 eV per atom and volumes by 1.5% on average. Its competing phases and elements may have used any of our builds. Put on one zero, their energies agreed within 0.13 meV per atom in nine of ten, but about one magnetic run in fifty ended in another state."}, "notes": ["A learned potential took the relaxation's first steps, and DFT finished it. No distortion of lower symmetry was looked for, except any that an order of spins or orbitals brings, so the crystal may be unstable against one.", "The values with spin–orbit coupling rest on a further run, with no atom moved. All the others leave it out.", "The hull is built from a list of measured and predicted phases of these elements, in the same method. Most of those were relaxed by a learned potential and then loosely by DFT, which in a few left the potential's cell as it was.", "In our tests the cohesive energies of 22 transition metals missed by 0.4 eV per atom on average, and a compound carries its elements' errors in proportion.", "The states at the Fermi level are averaged over about 0.1 eV.", "A label such as Mg1 counts that element's sites, in the structure's order.", "The formation energy is relative to hcp Mg, fcc Pd (ferromagnetic in r²SCAN, unlike the real metal; the moments lower that metal by about 10 meV per Pd atom) and fcc Au.", "Our list of phases has no other structure of this formula, so none was compared."], "values": {"formation_energy_eV_per_atom": -0.52, "energy_above_hull_meV_per_atom": 79, "cohesive_energy_eV_per_atom": 3.77, "band_gap_eV": 0.0, "states_at_fermi_level_per_eV_per_atom": 0.35, "unenhanced_sommerfeld_coefficient_mJ_per_K2_per_mol_of_atoms": 0.83, "density_g_per_cm3": 9.17, "volume_Å3_per_atom": 15.68, "magnetic_order": "none", "formation_energy_with_spin_orbit_eV_per_atom": -0.519, "band_gap_with_spin_orbit_eV": 0.0, "states_at_fermi_level_with_spin_orbit_per_eV_per_atom": 0.36, "dimensions_of_bonding": 3, "is_polar": false, "nearest_neighbours_Å": {"Mg–Pd": 2.68, "Mg–Au": 2.73}, "neighbours": {"Mg1": "9 Pd at 2.69 to 2.94 Å and 3 Mg (1 at 2.89, 1 at 2.95 and 1 at 2.97 Å) [cuboctahedron]", "Mg2": "8 Pd at 2.68 to 2.96 Å, 1 Au at 2.73 Å and 3 Mg (1 at 2.89, 1 at 2.93 and 1 at 2.95 Å) [cuboctahedron]", "Pd1": "4 Mg (2 at 2.72 and 2 at 2.76 Å), 2 Au at 2.76 Å and 6 Pd (2 at 2.82, 2 at 2.84 and 2 at 2.89 Å) [cuboctahedron]", "Pd2 and Pd3": "6 Mg at 2.68 to 2.96 Å, 5 Pd at 2.75 to 2.90 Å and 1 Au at 2.85 to 2.86 Å [cuboctahedron]", "Pd4": "3 Mg (1 at 2.69, 1 at 2.73 and 1 at 2.79 Å), 7 Pd at 2.75 to 2.89 Å and 2 Au at 2.85 Å [cuboctahedron]", "Au": "2 Mg at 2.73 Å and 10 Pd (2 at 2.76, 6 at 2.85 and 2 at 2.86 Å) [cuboctahedron]"}, "lowest_mixture_of_other_formulas": [{"formula": "Mg3Pd5", "space_group": "Pbam", "share_of_atoms": 0.667, "formation_energy_eV_per_atom": -0.628, "structure_is_from": "the Materials Project"}, {"formula": "MgPd2Au", "space_group": "P4/mmm", "share_of_atoms": 0.333, "formation_energy_eV_per_atom": -0.541, "structure_is_from": "OQMD"}], "energy_above_that_mixture_meV_per_atom": 79}, "structure": {"cell": {"a": 4.99, "b": 5.523, "c": 7.313, "alpha": 77.94, "beta": 72.95, "gamma": 89.25}, "sites": [["Mg", "2i", 0.1869, 0.9338, 0.3205], ["Mg", "2i", 0.3162, 0.3412, 0.6776], ["Pd", "1a", 0, 0, 0], ["Pd", "2i", 0.1788, 0.4189, 0.3425], ["Pd", "2i", 0.3204, 0.8431, 0.6581], ["Pd", "2i", 0.4962, 0.7487, 1], ["Au", "1c", 0, 0.5, 0]], "relaxed_in": "r²SCAN", "before_relaxation": {"source": "a calculated one from the Alexandria database", "space_group": "P-1", "cell": {"a": 5.042, "b": 5.556, "c": 7.369, "alpha": 78.7, "beta": 73.17, "gamma": 89.69}, "sites": [["Mg", "2i", 0.1868, 0.9359, 0.3194], ["Mg", "2i", 0.3182, 0.3402, 0.6777], ["Pd", "1a", 0, 0, 0], ["Pd", "2i", 0.1786, 0.4202, 0.343], ["Pd", "2i", 0.3212, 0.8416, 0.6567], ["Pd", "2i", 0.4959, 0.7491, 0.9999], ["Au", "1c", 0, 0.5, 0]]}}, "notes_on_the_results": {"notes": ["No lower state came from starting with parallel spins."]}, "run_times": {"relaxation_and_ground_state": ["The learned potential PET-MAD, first guess at the structure, which DFT may not use (12 atoms): 23 s on 4 vCPUs (Intel Xeon).", "r²SCAN single point (12 atoms, 48 k-points, spin-polarised): 32 s on 4 vCPUs (Intel Xeon).", "r²SCAN single point, 4 runs (12 atoms): from 12 s to 15 s (both of those: 200 k-points, spin-polarised, light settings) on 16 vCPUs, summing to 56 s.", "r²SCAN relaxation (12 atoms, 216 k-points, 5 steps): 14 s on 16 vCPUs (AMD EPYC).", "r²SCAN single point with band energies (12 atoms, 240 k-points, bands at 658 k-points): 25 s on 16 vCPUs (AMD EPYC).", "r²SCAN single point with density of states (12 atoms, 112 k-points, 896-point k-mesh for the density of states): 11 s on 16 vCPUs (AMD EPYC).", "r²SCAN+SOC single point with density of states (12 atoms, 112 k-points, 896-point k-mesh for the density of states): 82 s on 16 vCPUs (AMD EPYC).", "Together these used 54 vCPU-minutes."]}}